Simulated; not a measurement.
{"formula": "Sr2Au3P", "space_group": "Fmmm", "property": "electric field gradients and quadrupole couplings", "method": {"name": "r²SCAN", "program": "dft", "known_error": "These runs use's own PAW data, which differ from the ground state's."}, "notes": ["The gradients are for atoms at rest. Vzz is the tensor's principal value of largest size. A coupling is the size of eQVzz/h, for the isotope's tabulated quadrupole moment Q (Stone, IAEA, INDC(NDS)-0833, 2021). A site's number counts its element's sites in the structure's order.", "Spin–orbit coupling is left out, which can move the gradients at and beside Au. In our tests it moved some heavy elements' by next to nothing, and Bi's in Bi₂Se₃ by over half."], "caution": "Some of these results are doubtful; see the notes after them.", "values": {"sites": {"Sr1": {"Vzz_1e21_V_per_m2": -1.97, "asymmetry": 0.65, "isotope": "87Sr", "quadrupole_coupling_size_MHz": 14.5, "highest_NQR_line_MHz": 2.34}, "Sr2": {"Vzz_1e21_V_per_m2": -1.95, "asymmetry": 0.67, "isotope": "87Sr", "quadrupole_coupling_size_MHz": 14.4, "highest_NQR_line_MHz": 2.31}, "Au1": {"Vzz_1e21_V_per_m2": 41.6, "asymmetry": 0.61, "Vzz_axis": "along a", "isotope": "197Au", "quadrupole_coupling_size_MHz": 550, "highest_NQR_line_MHz": 291}, "Au2": {"Vzz_1e21_V_per_m2": 43.0, "asymmetry": 0.68, "Vzz_axis": "along a", "isotope": "197Au", "quadrupole_coupling_size_MHz": 568, "highest_NQR_line_MHz": 305}, "P": {"Vzz_1e21_V_per_m2": -5.22, "asymmetry": 0.11}}}, "structure": {"cell": {"a": 8.15, "b": 9.074, "c": 15.831}, "sites": [["Sr", "8f", 0.25, 0.25, 0.25], ["Sr", "8g", 0.2356, 0, 0], ["Au", "8i", 0, 0, 0.1744], ["Au", "16m", 0, 0.2341, 0.4127], ["P", "8i", 0, 0, 0.334]], "relaxed_in": "r²SCAN", "starting_structure": "a calculated one from the Alexandria database"}, "ground_state": {"method": "r²SCAN", "program": "dft", "energy_above_hull_meV_per_atom": 42, "magnetic_order": "none"}, "notes_on_the_results": {"notes": ["By Löwdin's projections in the DFT code, Au1's d orbitals hold 9.68 electrons, and dxy + dx²−y² − (dxz + dyz)/2 − dz² is −0.04, with z along the axis of Vzz; Au2's d orbitals hold 9.67 electrons, and dxy + dx²−y² − (dxz + dyz)/2 − dz² is −0.04, with z along the axis of Vzz. These counts move charge from anions to cations, so they compare only between sites with like neighbours, and to about 0.03 electron. A positive imbalance makes Vzz more positive, but uneven p orbitals, which aren't counted, often outweigh it.", "The gradient at Au1 and Au2 is less sure than the known error says. Those of linear gold(I) were 11 to 38% too small, and those of square-planar gold(III) up to 1.9 mm/s off, most of all where the measured one is near zero.", "At Sr1, Sr2 and P, a coarser mesh of k-points may change the gradient by up to a quarter, or by 0.04 × 10²¹ V/m² where it is small."]}, "run_times": {"this_property": ["r²SCAN single point with electric field gradients (12 atoms, 720 k-points): 2.0 min on 4 vCPUs (Intel Xeon).", "r²SCAN single point with electric field gradients on a coarser k-mesh as a check (12 atoms, 288 k-points): 84 s on 4 vCPUs (Intel Xeon).", "r²SCAN single point (12 atoms, 288 k-points): 75 s on 4 vCPUs (AMD EPYC).", "Together these used 19 vCPU-minutes."]}}